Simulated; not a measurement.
{"formula": "Sr2CaAg2Al7", "space_group": "R-3m", "property": "Bader charges", "method": {"name": "r²SCAN, with Bader's analysis of the density", "program": "our DFT code", "known_error": "In our tests on over 100 crystals, our DFT code's and VASP's mean charges of an element differed by 0.01 e in the median, and by about 0.3 e at most, in perchlorates, where our DFT code's match a calculation with all the electrons."}, "notes": ["Sites are numbered by element in the order of the structure's list, and are given only where an element's atoms differ by 0.05 e or more.", "A Bader charge is not an oxidation state: in a salt it's usually smaller, and in an alloy it also counts how the atoms share the space.", "Our own script averages the atoms' charges, and gives any maximum of the density on a bond between two like atoms of a non-metal or metalloid to those atoms.", "Electrons between the atoms, as in an electride, count as an atom's unless the density has a maximum there."], "values": {"mean_charges_e": {"Sr": 1.2, "Ca": 1.41, "Ag": -1.44, "Al": -0.13}, "charges_of_unlike_sites_e": {"Al1": -0.42, "Al2": -0.08}, "mean_basin_volumes_Å3": {"Sr": 19.1, "Ca": 15.1, "Ag": 26.5, "Al": 21.4}}, "structure": {"cell": {"a": 5.71, "c": 27.244}, "sites": [["Sr", "6c", 0, 0, 0.1432], ["Ca", "3a", 0, 0, 0], ["Ag", "6c", 0, 0, 0.3356], ["Al", "3b", 0, 0, 0.5], ["Al", "18h", 0.1644, 0.8356, 0.2539]], "relaxed_in": "r²SCAN", "starting_structure": "a calculated one from the Open Quantum Materials Database"}, "ground_state": {"method": "r²SCAN", "program": "our DFT code", "energy_above_hull_meV_per_atom": 38, "magnetic_order": "none"}, "run_times": {"this_property": ["Our DFT code, r²SCAN single point with Bader charges (12 atoms, 392 k-points): 33 s on 4 vCPUs (AMD EPYC)."]}}